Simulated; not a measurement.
{"material": "amorphous SiO₂/largely crystalline HfO₂ with an oxide layer of Dy, at 10.9×10¹⁴ cations/cm²", "family": "thinner and thicker dipole layers between amorphous silica and largely crystalline hafnia", "design": {"dopant": "Dy", "codopant": null, "share": 50, "cations": 12}, "added_cations_1e14_per_cm2": {"Dy": 10.88}, "method": "Learned potentials made this structure. NEP89 quenched the two films, and PET-MAD relaxed them, and then, with every mass set to 25 u, melted the middle of the stack at 5000 K, held it at 3200 K for 4.5 ps, cooled it to 1400 K in 9 ps and then to 100 K, and relaxed it. r²SCAN in our DFT code at 500 eV (PAW, Γ point, dipole correction) then relaxed it for up to 12 steps, towards 0.12 eV/Å. Atoms tagged 0 stayed where the potentials put them, and those tagged 2 moved as one body. The undoped stacks' and crystalline oxides' values were calculated beforehand in our DFT code, with the same PAW files. A threshold shift is the vacuum step of a blank, which is the same stack with a layer of HfO₂, less this stack's. The learned potential is poor for open 4f shells, so it melted Y in place of Dy, and only the DFT relaxation tells the two apart. There Dy is trivalent, with its 4f electrons held in the core, so their levels are left out of the gap. The blank's layer has as many cations as this one. What HSE06 adds to the blank is taken from a blank with eight. No cell was tested for whether bonds still join the silica to the hafnia.", "check_against_measurements": "At this dose the method failed its check. With La, Al and Y, mean shifts from the blank were 0.37 V off, where predicting no shift gives 0.29, though the three came out in the measured order. From the stack with no layer, which wasn't the check's zero, they were 0.20 V off. The measured values were interpolated or scaled from other doses, and the other elements and quantities are unchecked at this one. Measured with Dy alone, in other stacks: about −0.25 V from a 1 nm cap, of which an unknown share reached the interface (Van Elshocht et al., Journal of Vacuum Science and Technology B 27, 209, 2009).", "limits": "There is no silicon channel, gate metal or fixed charge, and the layer was put at the interface by hand. The potentials have no explicit long-range electrostatics. PET-MAD's energies favour large dipoles more than r²SCAN's do, so it probably exaggerates differences between layers. The slab's free faces can set its gap. The melt's height is fixed by an assumed volume for each oxide, which the added thickness mostly repeats.", "note": "This is one small glass. Its step scatters from glass to glass by 0.6 to 1.2 V, depending on the layer, so only the mean of many is a prediction. A state's shares are as our DFT code divides it among the atoms, and another division would give other shares.", "caution": "Some of these results are doubtful; see the notes after them.", "zero_of_the_shifts": "The blank only adds HfO₂ to HfO₂, which should shift nothing, yet its vacuum step lies 0.41 ± 0.05 V from that of the stack with no layer, for an unknown cause. So the zero of these shifts is unsure by about that much, and those from the blank were mostly more negative than the measured ones.", "threshold_shift_of_all_cells_V": {"mean": -0.648, "standard_error": 0.07, "cells": 127, "mean_from_the_stack_with_no_layer": -0.243}, "r2SCAN": {"vacuum_step_hafnia_less_silica_eV": -0.21, "slab_gap_eV": 3.63, "highest_filled_state_shares": {"Si": 0.01, "O": 0.95, "Hf": 0.01, "Dy": 0.03}, "lowest_empty_state_shares": {"Si": 0.12, "O": 0.59, "Hf": 0.0, "Dy": 0.29}, "threshold_shift_V": -1.761, "largest_force_left_eV_per_angstrom": 0.269, "dopants": {"Dy": {"effective_coordination_number": 5.43, "oxygen_bond_angstrom": 2.274, "share_of_its_oxygens_on_Si": 0.53, "share_of_its_oxygens_on_Hf": 0.44}}, "Si_O_Si_bridges": 38, "oxygens_on_one_Si": 20, "O_O_bonds": 0}, "structure_from_the_learned_potentials": {"cell_angstrom": [10.5, 10.5, 30.0], "elements": "Si O Si O O Si Si O Si O O O O Si O Si O O O O Si O Si O O Si Si Si O O O O Si O O Si O O O Si O O O Si O Si O O O O O O O Si Si O O O O O O O Si Si Si O Si O O Si O O O Hf O O O Hf Hf O Hf O O O O O O O O O O Hf O O O Hf O O O Hf O O O O O Hf O O O Hf O Hf O Hf Hf O Hf O O O O O Hf Hf O Hf Hf O O O Hf O Hf Hf O O Hf O O O Hf O Hf Hf O O O O O Dy Dy O O O O Dy O O Dy O Dy Dy Dy O O Dy O Dy O Dy O Dy O Dy", "tags": "000011000110111111111010000111101010110101001101010011001110000000001100122111212212122122211111112122112221221221221211122211112212211221222111111111111111111111111111111111", "positions_angstrom": [[4.75, 7.036, 8.446], [2.42, 5.132, 5.7], [0.911, 1.338, 5.964], [9.968, 1.146, 5.196], [8.447, 0.538, 11.85], [7.218, 5.575, 9.131], [4.015, 5.354, 6.077], [6.361, 6.863, 8.656], [9.177, 10.267, 5.628], [10.006, 7.962, 9.22], [0.611, 9.978, 12.513], [8.077, 5.046, 7.798], [10.199, 3.984, 15.173], [4.072, 9.752, 13.12], [6.229, 4.687, 10.038], [9.039, 7.711, 10.462], [2.636, 4.38, 10.472], [8.288, 6.244, 10.22], [4.509, 0.978, 9.266], [2.033, 8.576, 9.689], [1.602, 4.724, 9.178], [4.184, 5.686, 7.686], [3.043, 7.881, 10.853], [8.884, 2.545, 7.91], [4.571, 6.675, 5.289], [6.017, 2.934, 6.052], [1.333, 4.062, 6.293], [9.593, 0.008, 12.9], [3.56, 0.8, 12.829], [1.555, 2.18, 11.449], [3.732, 9.217, 11.49], [9.097, 10.41, 7.268], [1.062, 4.32, 14.386], [2.568, 8.235, 5.308], [9.222, 6.448, 14.282], [8.727, 3.839, 6.937], [8.036, 8.988, 10.362], [7.095, 0.926, 9.525], [7.56, 3.459, 5.848], [1.285, 3.717, 11.356], [10.188, 4.301, 6.3], [9.914, 1.35, 13.737], [1.618, 2.688, 5.458], [0.97, 7.788, 8.661], [1.519, 6.266, 8.779], [8.235, 0.114, 10.327], [4.386, 8.223, 7.385], [8.993, 9.239, 13.706], [6.209, 0.022, 7.304], [9.672, 0.599, 9.65], [0.701, 8.116, 7.126], [10.209, 9.089, 5.108], [2.183, 3.176, 14.41], [1.394, 6.076, 16.577], [6.171, 10.5, 5.674], [0.667, 1.459, 7.564], [0.308, 4.229, 10.099], [6.587, 5.858, 12.801], [4.208, 7.116, 9.954], [5.818, 1.536, 5.213], [7.659, 10.104, 5.098], [1.819, 3.884, 7.815], [4.148, 8.184, 5.762], [5.887, 1.155, 8.414], [1.2, 8.951, 5.822], [4.926, 4.071, 5.66], [9.696, 1.158, 8.154], [5.078, 9.391, 5.173], [0.691, 4.479, 12.694], [6.477, 4.636, 13.93], [1.77, 10.483, 5.834], [5.759, 2.565, 7.623], [1.066, 7.788, 21.115], [4.303, 2.501, 24.477], [0.303, 9.504, 22.889], [6.886, 4.29, 21.27], [0.345, 1.583, 16.275], [5.118, 9.658, 20.516], [6.969, 7.75, 23.374], [1.628, 5.977, 19.328], [4.306, 5.999, 24.476], [3.16, 0.751, 24.899], [1.534, 0.692, 21.234], [5.602, 7.749, 24.847], [6.276, 7.624, 20.823], [0.305, 6.003, 22.889], [5.554, 9.503, 22.891], [4.293, 6.343, 19.004], [0.35, 4.25, 24.844], [8.079, 2.5, 23.086], [8.082, 6.001, 23.084], [0.073, 3.048, 17.525], [6.759, 2.699, 19.093], [4.322, 0.989, 20.438], [6.561, 9.81, 19.123], [4.836, 6.289, 20.927], [10.381, 6.486, 16.935], [1.485, 2.641, 18.967], [8.41, 4.251, 24.897], [0.304, 5.848, 20.769], [5.551, 2.502, 22.89], [3.161, 7.752, 24.898], [2.427, 7.214, 17.093], [6.909, 5.538, 18.241], [0.3, 2.5, 22.886], [9.555, 2.5, 24.474], [3.159, 4.251, 24.902], [5.361, 8.572, 16.272], [5.601, 4.25, 24.846], [9.558, 9.5, 24.477], [9.403, 1.564, 18.374], [9.554, 6.0, 24.474], [0.353, 0.752, 24.846], [8.013, 4.765, 19.726], [1.718, 4.251, 23.373], [2.831, 9.502, 23.087], [6.418, 3.714, 17.257], [5.554, 6.0, 22.889], [8.974, 6.361, 20.266], [9.522, 0.957, 20.969], [1.43, 4.182, 21.328], [8.412, 0.753, 24.901], [4.305, 9.501, 24.476], [6.968, 0.751, 23.376], [3.681, 7.913, 21.072], [2.573, 7.801, 19.292], [0.248, 9.681, 20.647], [7.895, 7.67, 16.6], [2.828, 2.502, 23.088], [2.832, 6.0, 23.087], [5.48, 2.521, 20.787], [5.601, 0.752, 24.848], [1.718, 0.75, 23.372], [8.655, 5.935, 16.109], [6.407, 2.425, 15.761], [8.08, 9.501, 23.093], [1.72, 7.751, 23.373], [6.782, 0.826, 21.251], [8.411, 7.748, 24.9], [0.352, 7.752, 24.845], [6.967, 4.251, 23.373], [1.314, 9.358, 18.93], [8.053, 0.654, 19.585], [0.501, 2.394, 20.729], [5.593, 9.604, 13.5], [2.964, 9.028, 14.047], [0.863, 9.384, 15.534], [9.811, 3.915, 19.859], [1.606, 4.531, 17.07], [4.22, 2.586, 15.218], [2.952, 0.703, 10.708], [9.218, 9.522, 19.325], [8.634, 3.914, 17.147], [8.266, 0.165, 16.064], [5.009, 4.037, 13.509], [6.146, 7.777, 18.088], [7.796, 3.74, 13.569], [6.667, 5.123, 15.491], [1.547, 0.797, 14.38], [4.446, 3.661, 17.199], [8.841, 5.417, 12.457], [0.486, 8.051, 13.788], [7.126, 9.137, 15.039], [4.133, 9.017, 18.763], [4.322, 4.165, 20.622], [10.065, 10.096, 17.173], [2.745, 6.777, 11.933], [8.598, 2.211, 15.203], [1.515, 5.871, 14.88], [3.038, 4.305, 18.81], [9.839, 7.352, 11.798], [3.339, 9.198, 16.327], [3.291, 0.79, 15.767], [4.759, 5.282, 11.576]]}, "structure_after_r2SCAN": {"cell_angstrom": [10.5, 10.5, 30.0], "elements": "Si O Si O O Si Si O Si O O O O Si O Si O O O O Si O Si O O Si Si Si O O O O Si O O Si O O O Si O O O Si O Si O O O O O O O Si Si O O O O O O O Si Si Si O Si O O Si O O O Hf O O O Hf Hf O Hf O O O O O O O O O O Hf O O O Hf O O O Hf O O O O O Hf O O O Hf O Hf O Hf Hf O Hf O O O O O Hf Hf O Hf Hf O O O Hf O Hf Hf O O Hf O O O Hf O Hf Hf O O O O O Dy Dy O O O O Dy O O Dy O Dy Dy Dy O O Dy O Dy O Dy O Dy O Dy", "tags": "000011000110111111111010000111101010110101001101010011001110000000001100122111212212122122211111112122112221221221221211122211112212211221222111111111111111111111111111111111", "positions_angstrom": [[4.75, 7.036, 8.446], [2.42, 5.132, 5.7], [0.911, 1.338, 5.964], [9.968, 1.146, 5.196], [8.507, 0.582, 11.828], [7.255, 5.592, 9.108], [4.015, 5.354, 6.077], [6.361, 6.863, 8.656], [9.177, 10.267, 5.628], [9.995, 8.04, 9.15], [0.802, 10.101, 12.212], [8.077, 5.046, 7.798], [10.386, 4.058, 15.135], [4.275, 9.83, 12.882], [6.324, 4.63, 9.986], [9.039, 7.782, 10.394], [2.674, 4.434, 10.446], [8.322, 6.299, 10.146], [4.476, 0.965, 9.195], [2.066, 8.637, 9.563], [1.618, 4.742, 9.17], [4.184, 5.686, 7.686], [3.008, 7.948, 10.778], [8.884, 2.545, 7.91], [4.571, 6.675, 5.289], [6.017, 2.934, 6.052], [1.333, 4.062, 6.293], [9.795, 0.078, 12.735], [3.69, 0.847, 12.584], [1.607, 2.211, 11.422], [3.858, 9.228, 11.3], [9.097, 10.41, 7.268], [1.226, 4.431, 14.296], [2.568, 8.235, 5.308], [9.431, 6.478, 14.061], [8.727, 3.839, 6.937], [8.004, 9.028, 10.324], [7.084, 0.972, 9.529], [7.56, 3.459, 5.848], [1.355, 3.742, 11.335], [10.188, 4.301, 6.3], [10.103, 1.426, 13.561], [1.618, 2.688, 5.458], [0.97, 7.788, 8.661], [1.499, 6.272, 8.759], [8.216, 0.151, 10.325], [4.386, 8.223, 7.385], [9.283, 9.257, 13.503], [6.209, 0.022, 7.304], [9.664, 0.604, 9.64], [0.701, 8.116, 7.126], [10.209, 9.089, 5.108], [2.364, 3.309, 14.238], [1.607, 6.281, 16.358], [6.171, 10.5, 5.674], [0.667, 1.459, 7.564], [0.338, 4.247, 10.099], [6.739, 5.877, 12.626], [4.142, 7.03, 9.95], [5.818, 1.536, 5.213], [7.659, 10.104, 5.098], [1.819, 3.884, 7.815], [4.148, 8.184, 5.762], [5.887, 1.155, 8.414], [1.2, 8.951, 5.822], [4.926, 4.071, 5.66], [9.696, 1.158, 8.154], [5.078, 9.391, 5.173], [0.76, 4.534, 12.64], [6.683, 4.686, 13.798], [1.77, 10.483, 5.834], [5.759, 2.565, 7.623], [1.313, 8.003, 20.772], [4.56, 2.718, 24.138], [0.56, 9.722, 22.55], [7.171, 4.481, 20.938], [0.599, 1.662, 16.04], [5.366, 9.859, 20.217], [7.226, 7.968, 23.036], [1.753, 6.211, 18.959], [4.563, 6.217, 24.137], [3.417, 0.969, 24.56], [1.795, 0.886, 20.906], [5.859, 7.967, 24.508], [6.543, 7.877, 20.444], [0.562, 6.22, 22.55], [5.811, 9.721, 22.552], [4.385, 6.531, 18.724], [0.607, 4.468, 24.505], [8.336, 2.718, 22.747], [8.339, 6.219, 22.745], [0.256, 3.195, 17.231], [6.964, 2.887, 18.791], [4.567, 1.185, 20.158], [6.765, 10.036, 18.772], [5.175, 6.467, 20.559], [10.61, 6.799, 16.628], [1.667, 2.755, 18.622], [8.667, 4.469, 24.558], [0.508, 6.054, 20.441], [5.808, 2.72, 22.551], [3.419, 7.97, 24.559], [2.676, 7.39, 16.81], [6.902, 5.754, 18.119], [0.557, 2.718, 22.547], [9.812, 2.718, 24.135], [3.416, 4.469, 24.563], [5.56, 8.736, 15.966], [5.858, 4.468, 24.507], [9.815, 9.718, 24.138], [9.32, 1.79, 17.758], [9.811, 6.218, 24.135], [0.61, 0.97, 24.507], [8.276, 4.932, 19.35], [1.975, 4.469, 23.034], [3.089, 9.72, 22.748], [6.532, 3.971, 17.064], [5.811, 6.218, 22.55], [9.209, 6.551, 19.859], [9.812, 1.239, 20.468], [1.763, 4.424, 20.953], [8.669, 0.971, 24.562], [4.562, 9.719, 24.137], [7.225, 0.969, 23.037], [3.964, 8.068, 20.8], [2.81, 7.979, 19.049], [0.498, 9.909, 20.271], [8.075, 7.82, 16.368], [3.086, 2.72, 22.749], [3.089, 6.218, 22.748], [5.735, 2.718, 20.476], [5.859, 0.97, 24.509], [1.975, 0.968, 23.033], [8.884, 6.12, 15.917], [6.588, 2.64, 15.599], [8.337, 9.719, 22.754], [1.977, 7.969, 23.034], [7.056, 1.029, 20.916], [8.668, 7.966, 24.562], [0.609, 7.97, 24.506], [7.224, 4.469, 23.034], [1.553, 9.561, 18.586], [8.243, 0.87, 19.189], [0.807, 2.617, 20.444], [5.821, 9.706, 13.15], [3.23, 9.096, 13.859], [1.093, 9.513, 15.227], [10.077, 4.071, 19.598], [1.77, 4.732, 16.844], [4.367, 2.746, 15.125], [2.855, 0.65, 10.594], [9.449, 9.747, 18.968], [8.828, 4.347, 17.15], [8.422, 0.201, 15.676], [5.216, 4.059, 13.394], [6.342, 7.995, 17.809], [7.999, 3.799, 13.439], [6.869, 5.292, 15.309], [1.758, 0.906, 14.15], [4.58, 3.841, 17.032], [9.012, 5.446, 12.271], [0.771, 8.086, 13.507], [7.317, 9.154, 14.696], [4.356, 9.208, 18.479], [4.599, 4.365, 20.315], [10.253, 10.182, 16.822], [2.371, 7.035, 11.867], [8.756, 2.238, 15.066], [1.693, 5.993, 14.666], [3.159, 4.505, 18.634], [9.908, 7.414, 11.664], [3.541, 9.356, 16.125], [3.484, 0.926, 15.528], [4.943, 5.209, 11.506]]}, "notes_on_the_results": {"known_limit": "Where our DFT code holds a lanthanide's 4f shell in the core, it uses pslibrary's PAW files with an added f projector. That projector was set by agreement with VASP, so a repeat in VASP isn't wholly independent. "}, "run_times": ["melt and quench of 2 cells with the learned potential PET-MAD, 64 runs (174 atoms): 2,479 to 5,408 s each on 4 vCPUs (AMD EPYC, Intel Xeon).", "r²SCAN relaxation in our DFT code, 127 runs (174 atoms): 151 to 1,354 s each on 16 vCPUs (AMD EPYC, Intel Xeon).", "HSE06 single point in our DFT code, 4 runs (174 atoms): 646 to 1,273 s each on 16 vCPUs (AMD EPYC, Intel Xeon)."]}